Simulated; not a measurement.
{"formula": "La8FePd2", "space_group": "C2/m", "property": "a calculation that gave no result", "of": {"calculation": "a Mössbauer calculation", "settings": {"element": "Fe"}}, "method": {"name": "a Mössbauer calculation, for the crystal as relaxed in r²SCAN", "program": "dft"}, "notes": ["The remaining notes are on the crystal's structure and ground state.", "r²SCAN puts the magnetic metals Cr, Fe and Co too low in energy beside many of their compounds, so one that has been made can seem unstable, most of all where that element is among its competing phases.", "r²SCAN can give a metal moments that are too large, or that the real one lacks, and can choose the wrong order."], "structure": {"cell": {"a": 13.152, "b": 7.307, "c": 7.52, "beta": 93.69}, "sites": [["La", "4i", 0.2117, 0, 0.9064], ["La", "4i", 0.3004, 0, 0.4104], ["La", "8j", 0.035, 0.252, 0.2406], ["Fe", "2a", 0, 0, 0], ["Pd", "4i", 0.1099, 0, 0.5555]], "relaxed_in": "r²SCAN", "starting_structure": "a calculated one from the Alexandria database"}, "ground_state": {"method": "r²SCAN", "program": "dft", "energy_above_hull_meV_per_atom": 137, "magnetic_order": "antiferromagnetic"}, "notes_on_the_results": {"notes": ["The electrons settled in another state when they were calculated again."]}, "run_times": {"this_calculation": ["r²SCAN single point with electric field gradients (22 atoms, 280 k-points, spin-polarised): 4.1 min on 32 vCPUs (AMD EPYC).", "r²SCAN single point with electric field gradients, 2 runs (22 atoms, 128 k-points, spin-polarised): 10 to 12 min each on 16 vCPUs (Intel Xeon).", "Together these used 8.3 vCPU-hours."]}}